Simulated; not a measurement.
{"property": "XPS core-level shifts at a defect", "host": "zinc-blende GaAs", "formula": "GaAs", "space_group": "F-43m", "defect": "B on a site of Ga", "symbol": "B_Ga(0)", "charge": 0, "series": ["Core-level shifts of the host's atoms around a guest on a site of Ga in zinc-blende GaAs"], "method": "Every value is calculated by DFT, and not measured, in the plane-wave PAW program VASP 6.6.1. The cell has 216 sites, on a lattice from r²SCAN in our DFT code, with one mean-value k-point, a cutoff of 410 eV, a finer grid for the density than usual and the PAW files As_GW, B_GW and Ga_GW. The Ga that gets a hole has Ga_d_GW instead, whose d shell is in the valence, both with the hole and without, but not in the relaxation or the table of atoms. The start is the lowest state of this charge in an earlier search of many sites, shapes and spins, in r²SCAN and HSE06. Its relaxation is in the meta-GGA r²SCAN, as a closed shell. That state's bonds, charges and core levels are used to choose at most three atoms, within 5.5 Å of the defect. On that structure, r²SCAN, the screened hybrid HSE06 and the GGA PBEsol give each one's binding energy as the difference of two total energies (ΔSCF), without and with a whole core hole. Its electron leaves the cell, the valence electrons relax, and the atoms and the other core electrons are held. The hole has no spin, and there is no spin–orbit coupling. Such an energy holds a constant of the PAW file, so only its shift is given, from a reference in the same supercell. Our own code aligns each cell with the perfect one by its far atoms' core levels, and takes out the potential of a charged defect's images, as Kumagai and Oba's point charges (Phys. Rev. B 89, 195205) in the crystal's calculated static permittivity. Bader charges are from critic2, with the smooth valence density summed in the whole density's basins, so they can differ from all-electron ones. The warm-ups start from neutral atoms' density, which in a charged cell draws a harmless warning from VASP's mixer (BRMIX).", "definitions": "A positive shift is to a higher binding energy. It's that between two peaks of one sample, with one Fermi level, in the limit of few defects. A defect that moves the Fermi level also moves all the peaks together, which isn't counted. A charged defect's own potential is counted, with no screening by free carriers or by a nearby defect of the other sign. The initial-state part is from the Kohn–Sham core level in the ground state, and the screening part is the rest, which is negative where the electrons screen the hole better than at the reference. The final state is the one that an SCF with a closed shell reached, and there are no satellites, widths or intensities. Few atoms lie beside a dilute defect, so a shift doesn't show that its peak could be seen. A small v is a vacancy.", "lab_check": "This method missed its lab check, whose mark was a mean miss of 25%. On 36 shifts of a host's atom with one or two known bonds changed, r²SCAN's mean miss was 0.63 eV, or 56% of the measured shifts' mean size (59% in HSE06 and 52% in PBEsol). Of the 34 that were measured at 0.3 eV or more, it gave 33 the right sign and 1 almost no shift, but it gave the smaller shift of Si–H in silicon the wrong sign. All are lines of O, C, Si, Ge or As, so no metal's line was checked, and none was measured at a lone defect in a bulk crystal. They are of the same bond at a surface, at an interface or in a film, where its strain, screening and charge differ. Our shift was too large in 13 of the 14 where our defect was charged (mostly O–H), and too small in 15 of the 22 where it was neutral. On 6 shifts between two forms of a guest, mostly in heavily doped or implanted samples, r²SCAN's mean miss was 2.55 eV (89%), with every sign right. Most of that miss is from two shifts in SiO₂ between forms of opposite charge, which it made about 2.5 times too large.", "known_error": "In our tests in r²SCAN, a cell about twice as large moved 35 shifts at 16 charged defects by a mean 0.02 eV (1.5% of their mean size) and at most 0.08, and 12 shifts at 6 neutral ones by a mean 0.04 eV (6%) and at most 0.15, at a deep defect in silicon. A cutoff of 600 eV with harder PAW files for the light elements moved 20 shifts by a mean 0.01 eV (0.7%). Like atoms' core levels in the perfect cells differ by up to 0.04 eV, and mostly by under 0.01, so a shift of under 0.1 eV means little. Searching 61 defects again, with three times the random moves, found a lower state at 7 of their 183 stable charges (4%).", "notes": ["B's own line isn't given, as this defect is the reference for B's other forms in this crystal.", "With one k-point, atoms that should be alike beside a deep defect in silicon can differ in their places and shifts, and the most shifted of them is the one given. This host's narrow gap probably gives it the same error.", "This PAW file for As freezes the shallow 3d shell that holds the hole, which can put its shifts off, above all beside O or F. "], "lines": [{"line": "As 3d", "atom": "As2", "which": "the As whose bonds the defect changes most, or one of several such, which is on or near a site of its own, 2.2 Å from the nearest part of the defect", "neighbours_in_r²SCAN": "1 B at 2.17 Å and 3 Ga at 2.49 Å", "Bader_charge_in_r²SCAN_e": -0.54, "against": "the line of As in the perfect crystal", "shift_eV": {"r²SCAN": 0.22, "HSE06": 0.23, "PBEsol": 0.21}, "agreement_between_methods": "The three methods agree on the sign. They span 0.02 eV, or 9% of their mean size.", "parts_in_r²SCAN_eV": {"initial_state": 0.23, "screening": -0.01}, "alignment_and_images_included_in_r²SCAN_eV": -0.02, "reference_sites_in_r²SCAN": [{"neighbours": "4 Ga at 2.45 Å", "Bader_charge_e": -0.67}]}, {"line": "Ga 2p", "atom": "Ga11", "which": "of the Ga at and around the defect, the one with the largest initial-state shift, which is on or near a site of its own, 3.9 Å from the nearest part of the defect", "neighbours_in_r²SCAN": "4 As at 2.45 to 2.49 Å", "Bader_charge_in_r²SCAN_e": 0.66, "against": "the line of Ga in the perfect crystal", "shift_eV": {"r²SCAN": 0.01, "HSE06": 0.01, "PBEsol": 0.01}, "agreement_between_methods": "The three methods agree that it's within 0.1 eV of zero. They span 0.00 eV.", "parts_in_r²SCAN_eV": {"initial_state": 0.02, "screening": -0.01}, "alignment_and_images_included_in_r²SCAN_eV": -0.02, "reference_sites_in_r²SCAN": [{"neighbours": "4 As at 2.45 Å", "Bader_charge_e": 0.67}]}], "structure_in_r²SCAN": {"shape": "One B lies on a 4-fold site of Ga, with 4 As at 2.17 Å.", "largest_force_eV_per_Å": 0.02, "triplet_above_the_closed_shell_at_this_structure_and_k_point_eV": 1.51, "nearest_and_most_shifted_atoms": {"columns": "atom, x, y and z (Å from the defect's middle), Bader charge (e), and initial-state shift (eV; As 3d and Ga 2p) from its own site in the perfect crystal, or for one of the defect's own atoms from its reference. The initial-state shifts of Ga are rough here, with the d shell frozen, which has moved them by up to 0.6 eV, or more than their size", "rows": ["B1 0.000 0.000 0.000 +0.25 –", "As2 1.251 1.258 1.251 -0.54 +0.23", "As3 1.251 -1.251 -1.257 -0.54 +0.23", "As4 -1.257 -1.251 1.251 -0.54 +0.23", "As5 -1.254 1.255 -1.255 -0.54 +0.23", "Ga6 2.770 -0.008 2.769 +0.66 +0.05", "Ga7 2.770 -2.769 0.008 +0.66 +0.05", "Ga8 0.008 -2.769 2.770 +0.66 +0.05", "Ga9 -0.015 2.774 2.769 +0.66 +0.06", "Ga10 -0.015 -2.769 -2.774 +0.66 +0.06", "Ga11 2.769 0.015 -2.774 +0.66 +0.06", "Ga12 2.769 2.774 -0.015 +0.66 +0.06", "Ga13 -2.774 0.015 2.769 +0.66 +0.06", "Ga14 -2.774 -2.769 -0.015 +0.66 +0.06", "Ga15 -2.773 -0.008 -2.773 +0.66 +0.05", "Ga16 -2.773 2.773 0.008 +0.66 +0.05"]}, "primitive_cell_Å": ["2.8340 -2.8341 0.0000", "-2.8340 0.0000 -2.8340", "2.8340 2.8341 0.0000"], "supercell_matrix": [[3, 6, 3], [3, 0, 3], [3, 0, -3]], "nearest_image_Å": 17}, "run_times": ["r²SCAN relaxation in VASP, with core levels and a triplet's single point (216 atoms): 1,408 s on 16 vCPUs (AMD EPYC).", "r²SCAN relaxation of the perfect cell in VASP, with core levels (216 atoms): 655 s on 16 vCPUs (AMD EPYC).", "r²SCAN single point in VASP, and its Bader charges in critic2, 2 runs (216 atoms): 948 to 976 s each on 16 vCPUs (AMD EPYC, Intel Xeon).", "r²SCAN single points without a core hole and with each, in VASP, from a semilocal warm-up, 4 runs (216 atoms): 730 to 1,392 s each on 16 vCPUs (AMD EPYC).", "HSE06 single point without a core hole, in VASP, from a semilocal warm-up, 4 runs (216 atoms): 1,531 to 2,850 s each on 16 vCPUs (AMD EPYC).", "HSE06 single point with a core hole, in VASP, from a semilocal warm-up, 4 runs (216 atoms): 1,613 to 2,286 s each on 16 vCPUs (AMD EPYC, Intel Xeon).", "PBEsol single points without a core hole and with each, in VASP, from a semilocal warm-up, 4 runs (216 atoms): 479 to 630 s each on 16 vCPUs (AMD EPYC).", "PBEsol single point without a core hole, in VASP, from a semilocal warm-up (216 atoms): 140 s on 16 vCPUs (Intel Xeon)."]}